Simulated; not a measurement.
{"formula": "CuTe", "space_group": "Pmmn", "property": "sound speeds, the Debye temperature, and rough estimates of the thermal conductivity", "method": {"name": "Christoffel's equation for sound, starting from the crystal as relaxed in r²SCAN+rVV10", "program": "dft", "run_in": "r²SCAN+rVV10", "by_quantity": ["Debye temperature, longitudinal speed of sound, transverse speed of sound: r²SCAN+rVV10, from the elastic constants"], "in_general": "The elastic constants, from strained cells in the ground state's own method, give the speeds and the Debye temperature. Cahill's model gives the conductivity of a glass, and Slack's formula a rough one for the crystal, with no scattering calculated and the anharmonicity guessed from Poisson's ratio. In our test on 51 measured crystals, with r²SCAN's elastic constants, Slack's was typically off by a factor of 2.6, either way. The ground state's own program gives the stresses. Our own scripts fit the elastic constants to them, and apply the published formulas."}, "values": {"longitudinal_sound_speed_of_a_polycrystal_in_km/s": 2.69, "shear_sound_speed_of_a_polycrystal_in_km/s": 1.52, "Debye_mean_of_the_sound_speeds_in_km/s": 1.65, "highest_sound_speed_in_any_direction_in_km/s": 3.64, "lowest_sound_speed_in_any_direction_in_km/s": 1.26, "acoustic_impedance_of_a_polycrystal_in_MRayl": 18.8, "Debye_temperature_from_the_elastic_constants_in_K": 173, "least_lattice_thermal_conductivity_at_300_K_by_Cahill's_model_in_W/(m_K)": 0.39, "lattice_thermal_conductivity_at_300_K_by_Slack's_formula_in_W/(m_K)": null}, "structure": {"origin_choice": 2, "cell": {"a": 3.239, "b": 3.97, "c": 7.064}, "sites": [["Cu", "2a", 0.25, 0.25, 0.0349], ["Te", "2b", 0.25, 0.75, 0.2694]], "relaxed_in": "r²SCAN+rVV10", "starting_structure": "a measured one from the Crystallography Open Database"}, "notes_on_the_results": {"notes": ["Sound, from the elastic constants by the DFT code's r²SCAN+rVV10: in a polycrystal 2.69 km/s lengthwise and 1.52 in shear, from a bulk modulus of 29.2 GPa, a shear modulus of 16.1 GPa and a density of 6.99 g/cm³. Its acoustic impedance is 18.8 MRayl.", "The three waves' speeds in km/s are 2.52, 1.82 and 1.26 along a; 3.64, 1.82 and 1.60 along b; 2.12, 1.60 and 1.26 along c. Over all directions they range from 1.26 to 3.64.", "Debye temperature: 173 K, from a mean speed of 1.65 km/s, which is over the single crystal's directions and weights the slowest waves most.", "Cahill's model gives 0.39 W/(m K) at 300 K for the conductivity that its lattice would have as a glass, which is roughly the least that it could have.", "In r²SCAN+rVV10 it is a metal, whose electrons carry and scatter heat, so Slack's estimate is left out."]}, "run_times": {"this_calculation": ["r²SCAN+rVV10 relaxation in a fixed cell for the elastic constants (4 atoms, 4,807 k-points, 5 steps): 2.3 min on 16 vCPUs (Intel Xeon 6975P-C).", "r²SCAN+rVV10 relaxation in a fixed cell for the elastic constants, 5 runs (4 atoms, 4,807 k-points): from 42 s to 75 s (both of those: 5 steps) on one H100 GPU, summing to 5.3 min.", "Together these used 36 vCPU-minutes and 5.3 min of an H100."]}}